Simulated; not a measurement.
{"property": "migration barrier of a dopant or an impurity", "host": "HfSiO4", "host_structure": "zircon-type", "guest": "Ti", "defect": "interstitial Ti", "charge": 2, "unpaired_electrons": 2, "choice_of_charge": "A rough first look in r²SCAN tried the charges +4, +3 and +2. This one was taken as the lowest of those over part of the gap. It needn't be the stable one at a given Fermi level.", "definition": "The highest point of the lowest path that was found on which the guest can travel without end in at least one direction, counted from the defect's lowest form (a form is a relaxed local minimum), at a fixed charge and spin. As for diffusion in equilibrium, the path needn't pass through that form, though a guest that starts there has to get out of it first. The guest may take a host atom's site while that atom stays beside it (within 3.3 Å for the lowest form, unless the path has a lower one, and about 4.7 Å on the way, or 0.3 Å more in the larger cell). It leaves out the energy to form the defect, and any trapping at others.", "method": "Plane-wave PAW DFT in our DFT code, on the host's r²SCAN lattice, with the supercell fixed and all atoms free. Forms were relaxed from many starts and joined by climbing-image elastic bands, in r²SCAN at 420 eV, in 96 sites with one mean-value k-point. The search then went on from its low forms and hops in 324 sites with the Γ point. In all it took 112 relaxations and 60 bands in r²SCAN. r²SCAN's barrier is from single points on the deciding structures, at 520 eV with one mean-value k-point. HSE06's adds to each of those the change from r²SCAN to HSE06 in the 96-site cell, where both relaxed the forms and the bands. HSE06 had no search of its own. The number of unpaired electrons was held, and a path on which it changes could be lower. A charged cell has a uniform background, and no correction, which would nearly cancel in a barrier. There is no zero-point, thermal, spin–orbit or added dispersion term.", "known_errors": "Against measured barriers of interstitials, r²SCAN missed 13 in covalent semiconductors, mostly silicon, by 0.11 eV on average (at worst 0.75 too low); 5 of H, Li and He in TiO₂, SnO₂ and In₂O₃ by 0.42 eV on average (at worst 1.15 too low); and 10 loosely measured ones, most in nitrides, by 0.43 eV on average (at worst 1.15 too low). HSE06 did about as well. None was of a halogen or in HfO₂, ZrO₂ or Al₂O₃, and a measured barrier can include trapping or be along a harder direction. The search can miss a lower form or path. A second one, with other random starts and twice the effort, moved 3 of 97 barriers by over 0.1 eV. VASP, on the same structures, came within 0.02 eV of 18 r²SCAN barriers of closed-shell defects in hosts with a gap, on average, and 0.11 at worst.", "migration_barrier_eV": {"r2SCAN": 0.29, "HSE06": 0.33}, "r2SCAN_barrier_is_for_travel": "along [0 0 1]", "directions": {"about": "These are r²SCAN's as relaxed, and those by extent count from form A. Directions and planes are in the conventional cell, and stand for their equivalents, which together may span more dimensions than one path does. All but the lowest had a lighter search, and so are upper bounds.", "r2SCAN_barriers_by_extent_of_travel_eV": {"along [0 0 1]": 0.29, "in all three dimensions": 2.74}}, "path": {"about": "Structures and energies here are r²SCAN's as relaxed, before the final single points, and energies count from form A. A letter stands for all of a form's copies by symmetry, and a hop may be taken either way. Up to five of the lowest forms are listed, with those on the path. Other atoms than those named may lie well off their sites.", "forms": {"A": {"r2SCAN_energy_eV": 0.0, "is": "Ti between the sites. Nearest to the guest are 6 O at 2.03 to 2.10 Å."}, "B": {"r2SCAN_energy_eV": 2.69, "is": "Ti between the sites. Nearest to the guest are 6 O at 1.97 to 2.15 Å and 2 Si at 2.23 to 2.24 Å."}}, "hops": [{"hop": 1, "between": ["A", "A"], "largest_moves": "Ti by 1.5 Å", "r2SCAN_energies_along_it_eV": [0.0, 0.15, 0.29, 0.24, 0.0], "is_the_highest": true, "its_moments_or_occupations_change_on_the_way": true}], "a_sequence_of_hops_that_repeats": [1], "at_the_highest_saddle": "Nearest to the guest are 4 O at 1.98 to 2.05 Å and 2 O at 2.26 to 2.41 Å."}, "other_spins_with_energies_over_this_lowest_form": [{"unpaired_electrons": 0, "is_a_closed_shell": true, "lowest_form_eV": {"r2SCAN_in_the_smaller_cell": 0.35}, "top_of_its_path_eV": {"r2SCAN_in_the_smaller_cell": 0.59}}], "r2SCAN_as_relaxed_by_sites_in_the_supercell_eV": {"96": 0.32, "324": 0.29, "96, for the larger cell's form and saddle": 0.32}, "structures": {"about": "The cells are the host's r²SCAN ones. The atoms are those within 4.5 Å of the guest, in Å from it, as r²SCAN relaxed them. The saddle needn't lie beside the lowest form.", "space_group": "I4_1/amd (141)", "conventional_cell_ang": [[6.582, 0.0, 0.0], [0.0, 6.582, 0.0], [0.0, 0.0, 5.971]], "supercell_ang": [[-9.872, 9.872, 8.957], [9.872, -9.872, 8.957], [9.872, 9.872, -8.957]], "lowest_form": ["Ti 0.00 0.00 0.00", "O -1.97 -0.38 -0.29", "O 1.97 -0.38 0.29", "O -0.44 1.68 1.15", "O 0.44 1.68 -1.15", "O -0.38 -1.41 1.51", "O 0.38 -1.41 -1.51", "Si -1.83 -1.66 0.75", "Si 1.83 -1.66 -0.75", "Hf -1.81 1.87 -0.81", "Hf 1.81 1.86 0.81", "O 1.66 0.53 2.62", "O -1.66 0.53 -2.62", "Hf 1.73 -1.59 2.26", "Hf -1.73 -1.59 -2.26", "Si -1.68 1.73 2.24", "Si 1.68 1.73 -2.24", "O -1.77 -2.82 -0.35", "O 1.77 -2.81 0.35", "O -2.88 1.79 1.15", "O 2.88 1.79 -1.15", "O -1.67 0.49 3.29", "O 1.67 0.49 -3.29", "O -2.89 -1.66 1.93", "O 2.89 -1.66 -1.93", "O -1.64 3.85 -0.34", "O 1.64 3.85 0.34", "O 1.68 2.96 2.67", "O -1.67 2.96 -2.67", "O -3.80 1.76 -1.18", "O 3.80 1.76 1.18", "O 0.42 -1.54 4.08", "O -0.42 -1.54 -4.08", "Si 1.65 1.72 3.73", "Si -1.65 1.72 -3.73", "Hf -1.70 -1.56 3.81", "Hf 1.70 -1.56 -3.81", "O -3.76 -1.58 -1.85", "O 3.77 -1.58 1.85"], "highest_saddle": ["Ti 0.00 0.00 0.00", "O -1.88 -0.52 -0.35", "O 0.54 1.84 0.56", "O 1.77 -0.46 -0.86", "O 0.49 -1.69 1.05", "O -0.40 1.47 -1.68", "O -1.44 0.43 1.88", "Si 1.85 -1.81 0.12", "Hf -1.82 1.86 0.12", "Si -1.71 -1.77 -1.41", "O -0.38 -1.64 -2.33", "Hf 1.80 1.76 -1.42", "Si 1.78 1.70 1.63", "Hf -1.72 -1.76 1.64", "O 1.70 0.41 2.61", "O -1.67 -2.93 -0.29", "O 2.95 1.68 0.52", "O 1.79 -2.92 -1.01", "Si -1.59 1.59 -2.84", "O 2.96 -1.75 1.25", "O 1.69 0.42 -3.24", "O -2.84 1.71 -1.80", "Hf 1.70 -1.69 -2.91", "Si -1.56 1.60 3.05", "O -0.39 -1.66 3.46", "O -1.67 2.86 2.02", "Hf 1.72 -1.66 3.14", "O -1.59 3.80 -0.31", "O -3.77 1.63 0.54", "O -2.86 -1.76 -2.53", "O 1.71 3.76 -0.98", "O -1.62 0.38 -3.91", "O -3.73 -1.69 1.21", "O 1.77 2.87 2.73", "O -0.36 1.63 4.13"]}, "warnings_in_any_run_including_those_set_aside": {"cutoff_below_recommended": "The cutoff of 420 eV is below the recommended 500 eV.", "changed_orbitals": "An atom's p, d or f electrons moved to other orbitals or atoms between two SCF runs.", "changed_spin": "The magnetic moment of an atom or the cell changed by 0.4 Bohr magnetons between two SCF runs.", "changed_order": "The magnetic order differs from the initial order or from that of an earlier SCF run.", "barrier_in_doubt": "The path is highest at an end point, so it has no barrier, to the accuracy of force_tolerance.", "neb_electronic_states": "The barrier may be based on energies from two different electronic states.", "neb_end_point": "The first end point is at least 0.315 eV higher than another geometry on the same side of the energy maximum, so the barrier from this end point is underestimated."}, "run_times": ["a first look at one charge, with several r²SCAN relaxations side by side, in our DFT code (97 atoms): 758 s on 16 vCPUs (AMD EPYC).", "a stretch of the search, which is many r²SCAN relaxations and elastic bands, in our DFT code, 3 runs (97 atoms): 4,805 to 6,627 s each on 16 vCPUs (AMD EPYC).", "r²SCAN single point, in our DFT code, 6 runs (97 atoms): 14 to 28 s each on 16 vCPUs (AMD EPYC).", "a stretch of the search, which is many r²SCAN relaxations and elastic bands, in our DFT code (325 atoms): 3,965 s on 32 vCPUs (AMD EPYC).", "r²SCAN single point, at the higher cutoff and on the finer mesh, in our DFT code, 2 runs (325 atoms): 331 to 397 s each on 16 vCPUs (AMD EPYC).", "relaxations in r²SCAN and then in HSE06, in our DFT code (97 atoms): 281 s on 16 vCPUs (AMD EPYC).", "elastic bands in r²SCAN and then in HSE06, with their ends' relaxations, in our DFT code (97 atoms): 1,849 s on 16 vCPUs (AMD EPYC).", "HSE06 single point, in our DFT code (97 atoms): 148 s on 16 vCPUs (AMD EPYC)."]}